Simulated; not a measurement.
{"formula": "SrPbTe2", "space_group": "R-3m", "property": "effective masses", "method": {"name": "r²SCAN+rVV10 without spin–orbit coupling or phonons, as the bare bands' conductivity masses, averaged over each edge's carriers at 300 K", "program": "The DFT code and BoltzTraP2 26.3.1", "known_error": "Without spin–orbit coupling, masses in compounds of Tl, Pb, Bi, Po or At can be far off, and in our tests on two lead chalcogenides were about four times the measured ones or more."}, "notes": ["A carrier's mass is the harmonic mean over directions.", "The distance to the next band is the least at one k-point, among the states within 0.1 eV of the edge.", "Spin–orbit coupling on its heavy atoms can change the masses markedly.", "Coordinates of k are in the reciprocal axes of the conventional cell.", "The remaining notes are on the crystal's structure and ground state.", "Without spin–orbit coupling, the gap in r²SCAN+rVV10 of a compound of Pb, Bi or Po can be far wider than the real one, as it is in PbTe and Bi₂Te₃.", "With spin–orbit coupling a gap in r²SCAN+rVV10 is usually too narrow, so it needn't be nearer the real one than the gap without."], "values": {"electron_mass_mₑ": 0.28, "electron_masses_by_direction_mₑ": {"in the ab plane": 0.2, "along c": 1.5}, "electron_density_of_states_mass_mₑ": 0.35, "effective_density_of_conduction_states_at_300_K_per_cm3": 5.2e+18, "conduction_bottom_at": "zone-boundary point k = (0, 0, 1.5)", "distance_to_the_next_conduction_band_eV": 0.44, "hole_mass_mₑ": 0.49, "hole_masses_by_direction_mₑ": {"in the ab plane": 0.42, "along c": 0.71}, "hole_density_of_states_mass_mₑ": 0.45, "effective_density_of_valence_states_at_300_K_per_cm3": 7.6e+18, "valence_top_at": "zone-boundary point k = (0, 0, 1.5)", "distance_to_the_next_valence_band_eV": 0.35}, "structure": {"cell": {"a": 4.656, "c": 22.913}, "sites": [["Sr", "3a", 0, 0, 0], ["Pb", "3b", 0, 0, 0.5], ["Te", "6c", 0, 0, 0.2483]], "relaxed_in": "r²SCAN+rVV10", "starting_structure": "a calculated one from the Alexandria database"}, "ground_state": {"method": "r²SCAN+rVV10", "program": "dft", "energy_above_hull_meV_per_atom": 27, "magnetic_order": "none"}, "notes_on_the_results": {"notes": ["The remaining notes are on the crystal's structure and ground state.", "Another structure of this formula, one from OQMD in space group P4/mmm, lies 18 meV per atom below the crystal."]}, "run_times": {"this_property": ["r²SCAN+rVV10 single point with band energies, 4 runs (4 atoms, 64 k-points): from 10 s (bands at 48 k-points) to 26 s (bands at 188 k-points) on 4 vCPUs (Intel Xeon), summing to 73 s.", "r²SCAN+rVV10 single point with band energies, 2 runs (4 atoms, 64 k-points, bands at 320 k-points): 11 to 12 s each on 16 vCPUs (Intel Xeon).", "BoltzTraP2, band interpolation and Boltzmann transport (4 atoms, 4 bands, 620 irreducible k-points): 32 s on 4 vCPUs (AMD EPYC).", "Together these used 13 vCPU-minutes."]}}